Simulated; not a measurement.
{"formula": "BaLa2CoS5", "space_group": "I4/mcm", "property": "surface energy and band edges", "of": {"face": "(1 0 1)", "termination": "half a plane of S, with La at 1.17 Å beneath it as cut"}, "method": {"name": "r²SCAN on a slab", "program": "dft", "known_error": "Magnets with a gap are untested, and on ten faces of other crystals ionisation energies were on average 0.8 eV too low in r²SCAN and 0.4 eV off in HSE06, and up to 1.7 and 1.1 too low."}, "notes": ["The slab was started in the crystal's magnetic order, and no other was tried at the face.", "The band edges are the crystal's own, and leave out the face's states in the gap.", "The moments are sizes, for each element's outermost atoms, however deep those lie. Each is within a sphere whose radius is about 0.4 of its atom's shortest bond, so a change in that bond at the face changes the value by that alone.", "The cut leaves half of one plane on each side, and a face that ends in a whole plane can have very different values.", "The cut breaks 12.7 La–S (2.84 to 3.11 Å), 7.9 Ba–S (3.40 to 3.41 Å) and 1.6 La–La (3.71 Å) bonds per nm², for the two new faces together.", "The La–La pairs were taken for bonds by their distances alone. Here those atoms are at most weakly bonded to each other, so those pairs are better read as contacts.", "The slab's atoms weren't shaken in DFT, so any distortion that orders the orbitals at the face may have been missed. In our tests with a U on six faces whose ions have a choice of orbitals, shaking lowered two surface energies, by 12 and 23%.", "The slab is bare and stoichiometric. A learned potential (PET-OMat) chose its cut and starting positions, from which r²SCAN relaxed it, with its middle held. A reconstruction may have been missed.", "The remaining notes are on the crystal's structure and ground state.", "r²SCAN can choose the wrong magnetic order, or give one to a crystal that really has none."], "caution": "The crystal's structure or ground state is in some doubt; see the notes after the results.", "structure": {"cell": {"a": 7.985, "c": 13.603}, "sites": [["Ba", "4a", 0, 0, 0.25], ["La", "8h", 0.1643, 0.6643, 0], ["Co", "4b", 0, 0.5, 0.25], ["S", "4c", 0, 0, 0], ["S", "16l", 0.147, 0.647, 0.3624]], "relaxed_in": "r²SCAN", "starting_structure": "a measured one from the Crystallography Open Database", "slab": {"atoms": 108, "thickness_A": 20.7, "surface_cell": {"a": 8.84, "b": 14.34, "gamma": 96.5}}}, "values": {"surface_energy_J_per_m2": 0.79, "ionisation_energy_eV": 5.4, "electron_affinity_eV": 4.2, "gap_at_face_eV": 0.83, "filled_surface_states_above_valence_top_eV": 0.37, "tensile_surface_stress_averaged_over_directions_N_per_m": 0.4, "outer_atoms_move_out_from_slab_middle_A": {"S": {"least": -0.3, "greatest": -0.18}}, "moment_within_spheres_of_topmost_atoms_μB": {"Co": 2.29}, "their_moment_within_spheres_in_the_crystal_μB": {"Co": 2.26}}, "ground_state": {"method": "r²SCAN", "program": "dft", "energy_above_hull_meV_per_atom": 0, "magnetic_order": "antiferromagnetic"}, "notes_on_the_results": {"notes": ["A calculation of the band edges in HSE06 failed.", "Another cut of this face gives 0.74 J/m².", "The remaining notes are on the crystal's structure and ground state.", "Without a U, the gap in r²SCAN of a compound with moments on an open d shell can be several times too narrow."]}, "run_times": {"this_property": ["The learned potential PET-OMat, first guess at the structure, which DFT may not use (18 atoms): 6 s on 4 vCPUs (AMD EPYC).", "The learned potential PET-OMat, screening and relaxations of candidate slabs, 4 runs (at most 96 atoms): from 76 s (1 face) to 4.3 min (12 faces) on 16 vCPUs (AMD EPYC), summing to 8.6 min.", "r²SCAN relaxation in a fixed cell, 6 runs (spin-polarised, cell with vacuum): from 75 s (36 atoms, 9 k-points, 5 steps) to 6.0 min (72 atoms, 6 k-points, 5 steps) on 16 vCPUs (AMD EPYC), summing to 23 min.", "r²SCAN relaxation in a fixed cell, 2 runs (108 atoms, 6 k-points, spin-polarised, cell with vacuum, 5 steps): 5.5 to 6.3 min each on 32 vCPUs (AMD EPYC).", "r²SCAN single point, 15 runs (spin-polarised): from 57 s (36 atoms, 9 k-points, cell with vacuum) to 8.6 min (108 atoms, 8 k-points, cell with vacuum) on 16 vCPUs (AMD EPYC), summing to 45 min.", "r²SCAN single point, 3 runs (18 atoms, spin-polarised): from 57 s (36 k-points) to 89 s (80 k-points) on 4 vCPUs (AMD EPYC), summing to 3.5 min.", "r²SCAN single point with band energies, 4 runs (spin-polarised, cell with vacuum): from 4.7 min (54 atoms, 16 k-points, bands at 20 k-points) to 17 min (108 atoms, 8 k-points, bands at 17 k-points) on 16 vCPUs (AMD EPYC), summing to 43 min.", "r²SCAN single point with band energies (18 atoms, 16 k-points, bands at 1 k-point, spin-polarised): 23 s on 4 vCPUs (AMD EPYC).", "HSE06 single point with band energies (18 atoms, 16 k-points, bands at 5 k-points, spin-polarised): 75 s on 16 vCPUs (AMD EPYC).", "HSE06 single point, out of memory, 3 runs (72 atoms, spin-polarised, cell with vacuum): from 9 s (2 k-points) to 14 s (4 k-points) on 16 vCPUs (AMD EPYC), summing to 35 s.", "HSE06 single point (36 atoms, 9 k-points, spin-polarised, cell with vacuum): 3.1 h on 16 vCPUs (AMD EPYC).", "Together these used 88 vCPU-hours.", "These runs were for 4 cuts of its faces together."]}}